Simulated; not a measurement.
{"formula": "Sm4Mg3Co2", "space_group": "P2/m", "property": "magnetic moments under pressure", "method": {"name": "r²SCAN, from cells of slightly less and more volume with the shape and atoms relaxed, at 0 K", "program": "our DFT code", "known_error": "In our tests of r²SCAN on three strongly magnetic metals, the net moment's fall with pressure was within 12% of the measured one in two of them, but three times too small in YFe₂, and in 29 crystals whose d ln m/d ln V was 1 or more, another meta-GGA found no magnetic order in half, and typically differed by a factor of two in the rest; none of those tests used our PAW files with 4f in the core."}, "notes": ["The remaining notes are on the crystal's structure and ground state.", "Sm is calculated as trivalent, with its 4f electrons held in the core, so their moment and levels are left out. Its PAW file is pslibrary's, regenerated with an added f projector that was set by agreement with VASP.", "r²SCAN puts the magnetic metals Cr, Fe and Co too low in energy beside many of their compounds, so one that has been made can seem unstable, most of all where that element is among its competing phases.", "r²SCAN can give a metal moments that are too large, or that the real one lacks, and can choose the wrong order."], "caution": "The crystal's structure or ground state is in some doubt; see the notes after the results.", "structure": {"cell": {"a": 7.696, "b": 3.686, "c": 8.446, "beta": 109.19}, "sites": [["Sm", "2m", 0.093, 0, 0.7216], ["Sm", "2m", 0.393, 0, 0.1809], ["Mg", "1b", 0, 0.5, 0], ["Mg", "2n", 0.2967, 0.5, 0.5022], ["Co", "2n", 0.3531, 0.5, 0.8993]], "relaxed_in": "r²SCAN", "starting_structure": "a calculated one from the Materials Project"}, "values": {"log_moment_slope_with_log_volume": 1.11, "hydrostatic_bulk_modulus_GPa": 42.8}, "ground_state": {"method": "r²SCAN", "program": "our DFT code", "energy_above_hull_meV_per_atom": 18, "magnetic_order_without_4f_moments": "antiferromagnetic", "kind_of_order_is_decided_in_this_method": false}, "notes_on_the_results": {"notes": ["With 2% less and more volume (steps of 0.02 in ln V), and the shape and atoms relaxed, in the same magnetic order, the pressure changes by +0.89 and −0.82 GPa, which is a bulk modulus of 42.8 GPa. Each 1% of volume changes a by 0.34%, b by 0.23% and c by 0.44%, and the angles too.", "The integral of the spin density's size, which is 0.48 μB per atom, changes by −2.23% when squeezed and by +2.19% when stretched, so d ln m/d ln V is 1.11.", "The remaining notes are on the crystal's structure and ground state.", "The magnetic order is undecided, since the lowest states are too close to rank with confidence."]}, "run_times": {"this_property": ["Our DFT code, r²SCAN relaxation in a fixed cell, 9 runs (18 atoms, 216 k-points, spin-polarised): from 42 s (1 step) to 1.9 min (4 steps) on 16 vCPUs (AMD EPYC), summing to 12 min."]}}